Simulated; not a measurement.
{"formula": "CdIr2S4", "space_group": "Fd-3m", "property": "band gap", "method": {"name": "HSE06, without phonons or spin–orbit coupling, but for the values that name the coupling", "program": "dft", "known_error": "In our tests on nine compounds of Pd, Pt or Ir without moments, none an oxide, fluoride or chloride, HSE06 missed the measured gap by 0.3 eV on average, either way."}, "notes": ["In our tests on eight semiconductors of Ru or Ir, HSE06's gaps were 0.3 eV wider than measured on average, and r²SCAN's were the nearer in six.", "HSE06's band edges were sought on its k-mesh, at points where the ground state's bands lie at or near their edges, and where its own levels pointed to a narrower gap. So a place that symmetry doesn't fix is usually taken from those bands, and is only rough.", "The change that spin–orbit coupling makes to the gap is from HSE06 made self-consistent with it.", "Coordinates of k are in the reciprocal axes of the conventional cell."], "values": {"band_gap_eV": 2.14, "gap_type": "indirect", "valence_top_at": "near k = (1, 0.2, 0.2)", "conduction_bottom_at": "near k = (0.93, 0, 0)", "least_direct_gap_eV": 2.21, "least_direct_gap_at": "near k = (0.93, 0, 0)", "band_gap_with_spin_orbit_eV": 2.14, "gap_type_with_spin_orbit": "indirect, but nearly direct", "least_direct_gap_with_spin_orbit_eV": 2.17}, "structure": {"origin_choice": 2, "cell": {"a": 10.231}, "sites": [["Cd", "8a", 0.125, 0.125, 0.125], ["Ir", "16d", 0.5, 0.5, 0.5], ["S", "32e", 0.2685, 0.2685, 0.2685]], "relaxed_in": "r²SCAN", "starting_structure": "a calculated one from the Open Quantum Materials Database"}, "ground_state": {"method": "r²SCAN", "program": "dft", "energy_above_hull_meV_per_atom": 0, "band_gap_eV": 1.3, "band_gap_with_spin_orbit_eV": 1.32, "magnetic_order": "none"}, "notes_on_the_results": {"notes": ["At their nearest, the two edges' k-points lie 0.18 Å⁻¹ apart."]}, "run_times": {"this_property": ["HSE06 single point with band energies, 2 runs (14 atoms): 8 s (16 k-points, bands at 3 k-points) and 22 s (4×4×4 k-mesh, bands at 2 k-points) on 16 vCPUs (AMD EPYC).", "HSE06+SOC single point with band energies (14 atoms, 16 k-points, bands at 3 k-points): 77 s on 16 vCPUs (AMD EPYC).", "Together these used 29 vCPU-minutes."]}}